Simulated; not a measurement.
{"formula": "Tl3NpSb2Te6", "space_group": "C2/m", "property": "electric field gradients and quadrupole couplings", "method": {"name": "r²SCAN+rVV10", "program": "dft", "known_error": "In our tests on 74 crystals, none a known magnet or with a U, 83 quadrupole couplings lay typically 10% from the measured ones, but small ones can be far off, and in four salts with nearly degenerate d orbitals Fe's Mössbauer splittings were mostly 1.6 to 3 times too large."}, "notes": ["The gradients are for atoms at rest. Vzz is the tensor's principal value of largest size. A coupling is the size of eQVzz/h, for the isotope's tabulated quadrupole moment Q (Stone, IAEA, INDC(NDS)-0833, 2021). A site's number counts its element's sites in the structure's order.", "Spin–orbit coupling is left out, which can move the gradients at and beside Tl, Np, Sb and Te. In our tests it moved some heavy elements' by next to nothing, and Bi's in Bi₂Se₃ by over half.", "We haven't compared a gradient at Tl1 and Tl2 with measurement, so the known error doesn't cover it.", "The gradients are those of the magnetic state, whose order, uneven filling of the orbitals or slight distortion can give a site a gradient or an asymmetry that the structure's symmetry forbids. Where it makes a site's atoms differ, the largest is given. An NQR line leaves out the hyperfine field of that order, which would split it.", "The remaining notes are on the crystal's structure and ground state.", "A partly filled 5f shell has several states in r²SCAN, and a calculation can end in one that is up to 0.1 eV per atom above the lowest, with another gap and another ranking of the magnetic orders.", "The ground state's moments on neptunium are the spins alone, without the orbital moments that spin–orbit coupling brings. The real moments on neptunium, and their order, may be quite different, or they may vanish.", "The ground state's band edges weren't searched for again with spin–orbit coupling, so its gap with that may be too wide. The ground state's two gaps alone don't show whether spin–orbit coupling has inverted the bands.", "With moments on an open 5f shell, the gap in r²SCAN+rVV10 was typically one to two thirds of HSE06's in our tests, both without spin–orbit coupling, which may narrow them.", "With spin–orbit coupling a gap in r²SCAN+rVV10 is usually too narrow, unless the bands are inverted, so it needn't be nearer the real one than the gap without.", "r²SCAN+rVV10 can choose the wrong magnetic order, or give one to a crystal that really has none."], "caution": "Some of these results are doubtful; see the notes after them.", "structure": {"cell": {"a": 7.739, "b": 13.382, "c": 8.352, "beta": 107.95}, "sites": [["Tl", "2a", 0, 0, 0], ["Tl", "4g", 0, 0.3372, 0], ["Np", "2d", 0, 0.5, 0.5], ["Sb", "4h", 0, 0.1663, 0.5], ["Te", "4i", 0.2318, 0, 0.7163], ["Te", "8j", 0.2439, 0.3302, 0.7209]], "relaxed_in": "r²SCAN+rVV10", "starting_structure": "a calculated one from the Alexandria database"}, "values": {"sites": {"Tl1": {"Vzz_1e21_V_per_m2": -4.73, "asymmetry": 0.23}, "Tl2": {"Vzz_1e21_V_per_m2": -4.29, "asymmetry": 0.09}, "Np": {"Vzz_1e21_V_per_m2": null}, "Sb": {"Vzz_1e21_V_per_m2": -3.43, "asymmetry": 0.22, "Vzz_axis": "at 54° to its shortest bond (to Te)", "isotope": "121Sb", "quadrupole_coupling_size_MHz": 45.1, "highest_NQR_line_MHz": 13.4}, "Te1": {"Vzz_1e21_V_per_m2": -27.2, "asymmetry": 0.07}, "Te2": {"Vzz_1e21_V_per_m2": -25.9, "asymmetry": 0.05}}}, "ground_state": {"method": "r²SCAN+rVV10", "program": "dft", "energy_above_hull_meV_per_atom": 10, "magnetic_order": "antiferromagnetic", "kind_of_order_is_decided_in_this_method": false}, "notes_on_the_results": {"notes": ["In 10²¹ V/m², Vzz comes out as +2.63 (asymmetry 0.97) at Np. That isn't given as a value, since the f shell may be partly filled, and this calculation can't be relied on for which of its orbitals are filled.", "By Löwdin's projections, Sb's p orbital along the axis of Vzz holds 0.90 electrons, and the two across it 0.87 each on average. These counts move charge from anions to cations, so they compare only between sites with like neighbours, and to about 0.03 electron. In our tests an imbalance of under 0.2 electron followed the gradient poorly.", "Where the asymmetry is near 1, Vzz's sign and axis say little.", "The remaining notes are on the crystal's structure and ground state.", "Its orders lie further apart than couplings of spins could put them, mostly by their fillings of the 5f orbitals, so the order is in doubt."]}, "run_times": {"this_property": ["r²SCAN+rVV10 single point with electric field gradients (24 atoms, 60 k-points, spin-polarised): 13 min on 32 vCPUs (Intel Xeon).", "r²SCAN+rVV10 single point (24 atoms, 60 k-points, spin-polarised): 29 min on 16 vCPUs (Intel Xeon).", "Together these used 15 vCPU-hours."]}}